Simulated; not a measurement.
{"formula": "CsCeZn2Br8", "space_group": "R-3", "property": "Bader charges", "method": {"name": "r²SCAN+U (U = 1 eV on Ce), with Bader's analysis of the density", "program": "our DFT code", "known_error": "In our tests on over 100 crystals, our DFT code's and VASP's mean charges of an element differed by 0.01 e in the median, and by about 0.3 e at most, in perchlorates, where our DFT code's match a calculation with all the electrons."}, "notes": ["A Bader charge is not an oxidation state: in a salt it's usually smaller, and in an alloy it also counts how the atoms share the space.", "Our own script averages the atoms' charges, and gives any maximum of the density on a bond between two like atoms of a non-metal or metalloid to those atoms.", "The remaining notes are on the crystal's structure and ground state.", "In our tests on UO₂, CeO₂ and CeF₃, the gap in r²SCAN+U was about 1 to 3 eV too narrow (against the measured gaps in Chen and Kaltsoyannis, J. Phys. Chem. C 126, 11426, 2022; Lukens et al., Chemical Science, 2023; and Itoh et al., Journal of Luminescence, 2009).", "r²SCAN+U can choose the wrong magnetic order, or give one to a crystal that really has none."], "caution": "The crystal's structure or ground state is in some doubt; see the notes after the results.", "values": {"mean_charges_e": {"Cs": 0.89, "Ce": 2.02, "Zn": 1.03, "Br": -0.62}, "mean_basin_volumes_Å3": {"Cs": 42.1, "Ce": 21.3, "Zn": 13.9, "Br": 40.3}}, "structure": {"cell": {"a": 6.902, "c": 30.203}, "sites": [["Cs", "3a", 0, 0, 0], ["Ce", "3b", 0, 0, 0.5], ["Zn", "6c", 0, 0, 0.2526], ["Br", "6c", 0, 0, 0.3295], ["Br", "18f", 0.0049, 0.3479, 0.5566]], "relaxed_in": "r²SCAN+U (U = 1 eV on Ce)", "starting_structure": "a calculated one from the Alexandria database"}, "ground_state": {"method": "r²SCAN+U", "program": "our DFT code", "energy_above_hull_meV_per_atom": 37, "magnetic_order": "ferromagnetic", "kind_of_order_is_decided_in_this_method": false}, "notes_on_the_results": {"notes": ["The remaining notes are on the crystal's structure and ground state.", "The magnetic order is undecided, since the lowest states are too close to rank with confidence."]}, "run_times": {"this_property": ["Our DFT code, r²SCAN+U single point with Bader charges (12 atoms, 108 k-points, spin-polarised): 27 s on 16 vCPUs (Intel Xeon)."]}}